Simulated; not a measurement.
{"material": "amorphous Ga₀.₉Si₀.₁O₁.₅₅ on Si", "family": "amorphous insulators on silicon, germanium and other cubic channels", "design": {"channel": "Si", "host": "Ga", "guest": "Si", "share": 0.1, "nitrogen": 0}, "what": "one cell of amorphous Ga₀.₉Si₀.₁O₁.₅₅", "formula": "Ga44O76Si5", "method": "Quenched from the melt with the learned potential PET-MAD, which also gave the vibrations, and relaxed with its cell in r²SCAN (our DFT code). The gap with vibrations is from one snapshot, so its difference from the gap at rest is noisy. A gap is at Γ. It passes over one filled level for every 20 anions, and up to as many empty ones that are spread over fewer than ten atoms. The optical permittivity is from r²SCAN in VASP.", "check_against_measurements": {"summary": "This method failed its check, against internal photoemission from one group on 12 channels and photoemission from seven groups on silicon. Between channels, a change in the insulator's conduction edge over the channel's valence edge was 0.68 eV off (root mean square), where 0.5 was allowed and predicting no change gives 0.70. A change of insulator was 0.69 eV off for electrons, against 0.64, and 0.87 for holes, against 0.92. Without silica, both were about twice as far off as predicting no change. Against internal photoemission, the conduction edges of insulators other than silica lay 0.5 eV too low on silicon, on average, and 0.5 eV too high on germanium. Barriers for holes were 0.7 eV too high on average, and Al₂O₃'s and HfO₂'s on silicon 0.9 to 2.3 eV too high. Nine of the alloy channels weren't compared, SiGe among them. The channel's gap, which the barrier for electrons subtracts, is unchecked, as are the density, the permittivity and the bonds.", "properties": {}}, "caveats": ["By our own rule, a cell is partly crystallised if its cations' strongest Bragg peak is over half a perfect crystal's. Glassy ones have 0.15 to 0.4 of it, and some lie between.", "The hybrid's gaps of these glasses can miss those of real films by about 2 eV either way. Silica's is 9.9 eV against a measured 8.9 (Afanas'ev and Stesmans, 2000)."], "quench_ps": 14.7, "partly_crystallised": false, "density_g_cm3": 4.433, "optical_permittivity_zz": 3.065, "gap_ev": {"r2scan": 2.964, "hse06": 4.127, "dielectric_dependent_pbe0": 5.65, "dielectric_dependent_pbe0_with_vibrations": 5.488}, "cations": {"Ga": {"anions_around": 4.409, "median_bond_angstrom": 1.883}, "Si": {"anions_around": 4.0, "median_bond_angstrom": 1.627}}, "largest_force_left_ev_angstrom": 0.064, "structure_from_learned_potential": {"lattice_angstrom": [[11.854, 0.0, 0.0], [0.0, 11.854, 0.0], [0.0, 0.0, 11.854]], "sites_fractional": [["Ga", 0.5444, 0.1271, 0.6815], ["O", 0.5478, 0.2569, 0.2943], ["O", 0.7741, 0.918, 0.3684], ["O", 0.4916, 0.3785, 0.0811], ["Ga", 0.8068, 0.4817, 0.32], ["Ga", 0.1047, 0.5708, 0.1373], ["O", 0.4755, 0.2329, 0.598], ["Ga", 0.1293, 0.294, 0.4553], ["Ga", 0.0338, 0.7436, 0.6], ["Ga", 0.7033, 0.2573, 0.3208], ["Ga", 0.5218, 0.2363, 0.0237], ["O", 0.0067, 0.0546, 0.3903], ["O", 0.733, 0.1337, 0.4189], ["O", 0.3238, 0.1358, 0.2327], ["O", 0.1251, 0.2345, 0.3107], ["Ga", 0.6583, 0.456, 0.7904], ["Ga", 0.248, 0.277, 0.2237], ["O", 0.0439, 0.3022, 0.913], ["Ga", 0.4772, 0.1263, 0.2459], ["Ga", 0.5367, 0.474, 0.526], ["O", 0.5125, 0.6267, 0.5585], ["Ga", 0.8025, 0.1019, 0.0943], ["O", 0.0964, 0.4054, 0.1423], ["O", 0.0501, 0.0246, 0.95], ["O", 0.6383, 0.0457, 0.5786], ["O", 0.7599, 0.7064, 0.5558], ["O", 0.1283, 0.6474, 0.2827], ["Si", 0.9209, 0.7193, 0.1294], ["O", 0.1523, 0.815, 0.6639], ["O", 0.9161, 0.3774, 0.2725], ["O", 0.9509, 0.6988, 0.7266], ["O", 0.3435, 0.8193, 0.7863], ["O", 0.6384, 0.128, 0.7988], ["Ga", 0.7305, 0.3779, 0.0789], ["O", 0.6295, 0.8094, 0.1894], ["O", 0.9512, 0.5898, 0.1484], ["O", 0.688, 0.4261, 0.2194], ["O", 0.5082, 0.1043, 0.0966], ["O", 0.9175, 0.5725, 0.3936], ["Ga", 0.2586, 0.0841, 0.0957], ["Ga", 0.043, 0.107, 0.2555], ["O", 0.3455, 0.3893, 0.2606], ["O", 0.6656, 0.2738, 0.984], ["Ga", 0.3324, 0.464, 0.3958], ["Ga", 0.6119, 0.7452, 0.5762], ["Ga", 0.514, 0.4112, 0.2362], ["Si", 0.2391, 0.7418, 0.7383], ["Ga", 0.3885, 0.3461, 0.8417], ["Ga", 0.4193, 0.0408, 0.8983], ["Ga", 0.036, 0.6139, 0.848], ["O", 0.5485, 0.8055, 0.7075], ["O", 0.1146, 0.5365, 0.9772], ["O", 0.423, 0.6358, 0.9315], ["O", 0.359, 0.8194, 0.2706], ["O", 0.2629, 0.2405, 0.5114], ["O", 0.2929, 0.0102, 0.9724], ["Ga", 0.2794, 0.6913, 0.2594], ["O", 0.8111, 0.7385, 0.051], ["O", 0.863, 0.4887, 0.6203], ["Ga", 0.9142, 0.9544, 0.4476], ["Ga", 0.7775, 0.3692, 0.5734], ["O", 0.5065, 0.4813, 0.3762], ["O", 0.3693, 0.8394, 0.5308], ["O", 0.0772, 0.5976, 0.5538], ["O", 0.5129, 0.5752, 0.1604], ["Ga", 0.9268, 0.4152, 0.8857], ["Ga", 0.7802, 0.8929, 0.2113], ["O", 0.2251, 0.2425, 0.0699], ["Ga", 0.3646, 0.6762, 0.5378], ["Ga", 0.5175, 0.5201, 0.0036], ["O", 0.0155, 0.3329, 0.5474], ["O", 0.8857, 0.382, 0.0479], ["O", 0.8478, 0.1459, 0.9493], ["O", 0.7116, 0.9742, 0.0919], ["Si", 0.7626, 0.1131, 0.5558], ["O", 0.434, 0.2051, 0.8986], ["Ga", 0.2715, 0.5938, 0.9588], ["O", 0.6261, 0.7397, 0.9449], ["Ga", 0.4371, 0.8734, 0.3864], ["Ga", 0.034, 0.941, 0.075], ["O", 0.7217, 0.6259, 0.3313], ["Si", 0.3533, 0.2944, 0.596], ["Si", 0.9697, 0.3452, 0.1551], ["O", 0.7905, 0.3624, 0.8165], ["O", 0.7788, 0.2262, 0.6263], ["Ga", 0.8203, 0.6269, 0.6776], ["O", 0.708, 0.6056, 0.782], ["Ga", 0.4216, 0.8926, 0.6699], ["Ga", 0.0743, 0.5621, 0.3999], ["O", 0.0391, 0.4729, 0.7749], ["Ga", 0.8418, 0.7119, 0.4028], ["O", 0.3847, 0.423, 0.5432], ["Ga", 0.4929, 0.7655, 0.8607], ["O", 0.1801, 0.6864, 0.8506], ["O", 0.2932, 0.6401, 0.6656], ["O", 0.3223, 0.6225, 0.3998], ["O", 0.8811, 0.7768, 0.251], ["Ga", 0.0034, 0.1642, 0.9694], ["O", 0.173, 0.4412, 0.4069], ["O", 0.8958, 0.5717, 0.9068], ["Ga", 0.6181, 0.6607, 0.2249], ["O", 0.5781, 0.8385, 0.4549], ["O", 0.7583, 0.2186, 0.1812], ["O", 0.5043, 0.9105, 0.9355], ["O", 0.5181, 0.4357, 0.8526], ["Ga", 0.1646, 0.3696, 0.9913], ["O", 0.9902, 0.208, 0.1319], ["O", 0.3046, 0.3161, 0.7206], ["O", 0.5082, 0.0122, 0.3501], ["Ga", 0.754, 0.6411, 0.9411], ["O", 0.856, 0.0185, 0.5746], ["O", 0.0288, 0.7882, 0.0789], ["Ga", 0.614, 0.867, 0.0379], ["O", 0.639, 0.4272, 0.6318], ["O", 0.955, 0.8038, 0.479], ["O", 0.6785, 0.5103, 0.9917], ["O", 0.7433, 0.3745, 0.4229], ["Ga", 0.6425, 0.9839, 0.4266], ["O", 0.1371, 0.015, 0.1693], ["Ga", 0.7415, 0.2166, 0.8588], ["Ga", 0.0205, 0.4637, 0.6232], ["O", 0.9077, 0.0003, 0.1644], ["O", 0.297, 0.433, 0.9356], ["O", 0.4298, 0.0312, 0.7334], ["O", 0.2565, 0.6237, 0.1165]]}, "structure_after_r2scan": {"lattice_angstrom": [[12.108, -0.026, -0.253], [-0.026, 11.725, 0.125], [-0.253, 0.125, 11.68]], "sites_fractional": [["Ga", 0.5437, 0.1237, 0.6824], ["O", 0.5505, 0.2577, 0.2918], ["O", 0.7728, 0.9167, 0.3682], ["O", 0.4937, 0.3761, 0.0765], ["Ga", 0.8139, 0.477, 0.3247], ["Ga", 0.1037, 0.5733, 0.1376], ["O", 0.4769, 0.236, 0.5993], ["Ga", 0.1328, 0.2961, 0.4552], ["Ga", 0.0361, 0.7442, 0.599], ["Ga", 0.7041, 0.2584, 0.32], ["Ga", 0.528, 0.2346, 0.0194], ["O", 0.0018, 0.0582, 0.3957], ["O", 0.7292, 0.1318, 0.4231], ["O", 0.3265, 0.1338, 0.2284], ["O", 0.1309, 0.2306, 0.3121], ["Ga", 0.6542, 0.4605, 0.7963], ["Ga", 0.248, 0.2732, 0.2238], ["O", 0.0359, 0.3046, 0.913], ["Ga", 0.4768, 0.1273, 0.2421], ["Ga", 0.5366, 0.474, 0.5251], ["O", 0.5144, 0.6255, 0.5632], ["Ga", 0.8041, 0.1017, 0.0951], ["O", 0.0954, 0.4055, 0.1441], ["O", 0.051, 0.0269, 0.953], ["O", 0.6369, 0.0419, 0.5829], ["O", 0.7597, 0.709, 0.5584], ["O", 0.1286, 0.6543, 0.282], ["Si", 0.9203, 0.718, 0.1302], ["O", 0.1561, 0.8168, 0.6575], ["O", 0.922, 0.3757, 0.2769], ["O", 0.9552, 0.7019, 0.7249], ["O", 0.345, 0.8193, 0.7837], ["O", 0.6348, 0.1243, 0.8056], ["Ga", 0.7342, 0.375, 0.0798], ["O", 0.6331, 0.805, 0.1899], ["O", 0.9525, 0.5874, 0.1489], ["O", 0.6948, 0.424, 0.2198], ["O", 0.5127, 0.1014, 0.0957], ["O", 0.9218, 0.5729, 0.3949], ["Ga", 0.2505, 0.0812, 0.0929], ["Ga", 0.0452, 0.1049, 0.2601], ["O", 0.3457, 0.3878, 0.2574], ["O", 0.6673, 0.2741, 0.9801], ["Ga", 0.3302, 0.466, 0.3899], ["Ga", 0.6144, 0.7436, 0.5838], ["Ga", 0.5112, 0.411, 0.234], ["Si", 0.242, 0.7406, 0.7343], ["Ga", 0.3838, 0.3514, 0.8429], ["Ga", 0.4146, 0.0418, 0.9], ["Ga", 0.0362, 0.6165, 0.8475], ["O", 0.5454, 0.8062, 0.709], ["O", 0.1125, 0.5394, 0.978], ["O", 0.42, 0.6355, 0.9336], ["O", 0.3589, 0.8252, 0.2641], ["O", 0.2677, 0.2407, 0.506], ["O", 0.2915, 0.0094, 0.9719], ["Ga", 0.2759, 0.699, 0.2578], ["O", 0.8138, 0.7411, 0.0453], ["O", 0.8641, 0.4884, 0.6196], ["Ga", 0.9091, 0.9581, 0.4515], ["Ga", 0.7726, 0.3683, 0.5837], ["O", 0.5107, 0.4855, 0.3722], ["O", 0.3711, 0.8404, 0.5256], ["O", 0.0795, 0.5977, 0.5555], ["O", 0.5183, 0.5716, 0.1568], ["Ga", 0.9221, 0.4186, 0.8844], ["Ga", 0.7806, 0.8897, 0.2107], ["O", 0.2153, 0.2407, 0.068], ["Ga", 0.3697, 0.6754, 0.5387], ["Ga", 0.5204, 0.5212, 0.0], ["O", 0.0247, 0.3319, 0.5478], ["O", 0.8846, 0.3835, 0.0485], ["O", 0.8471, 0.1452, 0.9486], ["O", 0.7123, 0.9742, 0.089], ["Si", 0.7585, 0.1088, 0.563], ["O", 0.4323, 0.2067, 0.8964], ["Ga", 0.2717, 0.5947, 0.9609], ["O", 0.6227, 0.7373, 0.9463], ["Ga", 0.4389, 0.8747, 0.3838], ["Ga", 0.0308, 0.9403, 0.0791], ["O", 0.7253, 0.6202, 0.3368], ["Si", 0.3563, 0.2958, 0.5939], ["Si", 0.9713, 0.3462, 0.158], ["O", 0.7863, 0.3657, 0.8144], ["O", 0.7774, 0.2211, 0.637], ["Ga", 0.825, 0.6263, 0.6813], ["O", 0.7076, 0.6113, 0.7763], ["Ga", 0.4207, 0.8943, 0.667], ["Ga", 0.0756, 0.5652, 0.3993], ["O", 0.0349, 0.4745, 0.7766], ["Ga", 0.8407, 0.7099, 0.4069], ["O", 0.3871, 0.4256, 0.5386], ["Ga", 0.4889, 0.765, 0.8615], ["O", 0.1835, 0.6842, 0.8462], ["O", 0.2961, 0.6397, 0.6637], ["O", 0.3265, 0.6248, 0.3966], ["O", 0.8792, 0.7722, 0.2513], ["Ga", 0.9995, 0.1652, 0.9712], ["O", 0.1744, 0.4446, 0.4017], ["O", 0.8938, 0.5761, 0.901], ["Ga", 0.6186, 0.6557, 0.2314], ["O", 0.5786, 0.8347, 0.4547], ["O", 0.7603, 0.2162, 0.183], ["O", 0.4989, 0.9095, 0.9374], ["O", 0.5126, 0.4415, 0.8474], ["Ga", 0.1586, 0.3722, 0.989], ["O", 0.9876, 0.2073, 0.135], ["O", 0.3052, 0.3185, 0.7156], ["O", 0.5099, 0.0131, 0.3495], ["Ga", 0.753, 0.6446, 0.9371], ["O", 0.8516, 0.0139, 0.5802], ["O", 0.0271, 0.7866, 0.0823], ["Ga", 0.6123, 0.8668, 0.0382], ["O", 0.6388, 0.4259, 0.6349], ["O", 0.9519, 0.8056, 0.4791], ["O", 0.6789, 0.5084, 0.9829], ["O", 0.7508, 0.3695, 0.4276], ["Ga", 0.6439, 0.9803, 0.4263], ["O", 0.1362, 0.0131, 0.1753], ["Ga", 0.7405, 0.2167, 0.8549], ["Ga", 0.0192, 0.4626, 0.6223], ["O", 0.9087, 0.9966, 0.1648], ["O", 0.2897, 0.4337, 0.9337], ["O", 0.4271, 0.0327, 0.7318], ["O", 0.2549, 0.6245, 0.1183]]}, "run_times": ["r²SCAN and HSE06 on the channel's crystal in our DFT code (8 atoms): 26 s on 16 vCPUs (Intel Xeon).", "melt, quench and vibrations of the glass with PET-MAD, 6 runs (125 atoms): 2,671 to 3,158 s each on 4 vCPUs (AMD EPYC).", "r²SCAN relaxation of the glass in our DFT code, 6 runs (125 atoms): 157 to 601 s each on 16 vCPUs (AMD EPYC, Intel Xeon).", "levels of the glass in our DFT code, once with HSE06 and twice with dielectric-dependent PBE0, 6 runs (125 atoms): 372 to 672 s each on 16 vCPUs (AMD EPYC).", "melt and quench of the insulator on the channel with PET-MAD, 10 runs (239 atoms): 637 to 1,332 s each on 16 vCPUs (AMD EPYC, Intel Xeon).", "r²SCAN relaxation of the stack in our DFT code, 10 runs (239 atoms): 122 to 452 s each on 16 vCPUs (AMD EPYC, Intel Xeon)."]}